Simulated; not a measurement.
{"formula": "Ba4AsPI2", "space_group": "P2/m", "property": "orbital make-up of the electronic states", "method": {"name": "r²SCAN+rVV10, with Löwdin's projections of the states", "program": "our DFT code", "known_error": "In our tests on 61 crystals, our DFT code and VASP agreed within 0.05 eV on a centre and 1 point on a share nine times in ten, but another choice of orbitals often changes a share by 10 to 60% of itself, and typically moves a centre by 0.1 eV, or by 0.3 for an early metal's d and 0.7 for a metal's p."}, "notes": ["Our DFT code projects the states on free atoms' orbitals, made orthogonal by Löwdin's method, and our own script averages over energy, so counts and shares are approximate.", "A shell's centre is the mean energy of the middle 80% of its filled states, over all its element's atoms, and its marks are the means around their 10% and 90% points. Its count includes its share of the bonds, so a formally empty shell has one too.", "Energies are from the valence-band top, and states are counted down to −17 eV. A shell may have gaps between its marks, so its centre is a mean and needn't be a level. Weight in a distant band can pull a mark far out, and the centre too.", "The shares of the highest filled and the lowest empty state are means over any states that are degenerate with them. Those within 0.3 eV can differ, since a flatter band nearby can outweigh that state.", "The rest of the states lies in shells that aren't named, such as most elements' outer s, or in no orbital, as between the atoms. Most metals' empty p shells aren't projected on, so their neighbours' counts and shares take in part of that weight.", "The empty d shell of Ba is projected on for the shares, and not for the counts.", "The d shell of Ba is wide enough to take in part of the neighbours' states, so its weight in the filled states can be too high.", "These states are calculated without spin–orbit coupling, which would split Ba 5p and I 5p.", "The remaining notes are on the crystal's structure and ground state.", "The gap in r²SCAN+rVV10 is typically 20 to 30% too narrow, by our tests."], "values": {"filled_shells": {"Ba 5p": {"electrons_per_atom": 6.0, "centre_eV": -12.84, "lower_mark_eV": -13.2, "upper_mark_eV": -12.5}, "As 4s": {"electrons_per_atom": 1.8, "centre_eV": -8.27, "lower_mark_eV": -9.6, "upper_mark_eV": -8.2}, "As 4p": {"electrons_per_atom": 5.0, "centre_eV": -0.32, "lower_mark_eV": -1.0, "upper_mark_eV": -0.1}, "P 3p": {"electrons_per_atom": 5.0, "centre_eV": -0.37, "lower_mark_eV": -0.8, "upper_mark_eV": -0.1}, "I 5p": {"electrons_per_atom": 5.7, "centre_eV": -3.52, "lower_mark_eV": -3.9, "upper_mark_eV": -3.1}}, "shares_within_0.3_eV_of_the_valence_band_top_percent": {"As 4p": 38, "P 3p": 32, "Ba 5d": 25, "I 5p": 1, "the rest": 4}, "shares_within_0.3_eV_of_the_conduction_band_bottom_percent": {"Ba 5d": 93, "I 5p": 1, "As 4p": 1, "P 3p": 1, "the rest": 5}, "shares_of_the_highest_filled_state_percent": {"As 4p": 62, "Ba 5d": 24, "P 3p": 8, "I 5p": 3, "the rest": 3}, "shares_of_the_lowest_empty_state_percent": {"Ba 5d": 96, "the rest": 4}}, "structure": {"cell": {"a": 8.261, "b": 4.769, "c": 8.686, "beta": 108.48}, "sites": [["Ba", "2m", 0.2691, 0, 0.7976], ["Ba", "2n", 0.2381, 0.5, 0.2039], ["As", "1a", 0, 0, 0], ["P", "1e", 0.5, 0.5, 0], ["I", "1f", 0, 0.5, 0.5], ["I", "1g", 0.5, 0, 0.5]], "relaxed_in": "r²SCAN+rVV10", "starting_structure": "a calculated one from the Alexandria database"}, "ground_state": {"method": "r²SCAN+rVV10", "program": "our DFT code", "energy_above_hull_meV_per_atom": 1, "magnetic_order": "none"}, "notes_on_the_results": {"notes": ["The highest energy at which Ba 5p holds most of the states is −12.43 eV, and the next band begins 4.10 eV above that."]}, "run_times": {"this_property": ["Our DFT code, r²SCAN+rVV10 single point with density of states, 2 runs (8 atoms, 72 k-points, 588-point k-mesh for the density of states): 44 to 45 s each on 16 vCPUs (Intel Xeon).", "Of these, the runs added for the analysis of the shells (methods run: r²SCAN+rVV10) used 12 vCPU-minutes.", "Of these, the runs added for the analysis of the band edges (methods run: r²SCAN+rVV10) used 12 vCPU-minutes.", "A calculation may also rest on runs that weren't added for it."]}}